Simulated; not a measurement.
{"material": "amorphous SiO₂/largely crystalline HfO₂ with an oxide layer of 75% Sr and 25% Li", "family": "dipole layers between amorphous silica and largely crystalline hafnia", "design": {"dopant": "Sr", "codopant": "Li", "share": 25}, "added_cations_1e14_per_cm2": {"Li": 1.81, "Sr": 5.44}, "method": "Learned potentials made this structure. NEP89 quenched the two films, and PET-MAD relaxed them, and then, with every mass set to 25 u, melted the middle of the stack at 5000 K, held it at 3200 K for 4.5 ps, cooled it to 1400 K in 9 ps and then to 100 K, and relaxed it. r²SCAN at 500 eV (PAW, Γ point, dipole correction) then relaxed it for up to 12 steps, towards 0.12 eV/Å. Atoms tagged 0 stayed where the potentials put them, and those tagged 2 moved as one body. The undoped stacks' and crystalline oxides' values were calculated beforehand in the DFT code, with the same PAW files. A threshold shift is the vacuum step of a blank, which is the same stack with a layer of HfO₂, less this stack's.", "check_against_measurements": "This method missed its check: for six elements, differences between mean shifts were 0.32 V off, where 0.25 was allowed and predicting no change gives 0.44. That supports a large change's direction, and not its size. The other quantities are unchecked. No measured shift was compared for Li. Measured with Sr alone, in other stacks: the most negative of five caps of unknown dose (Kirsch et al., Applied Physics Letters, 2008), whose shifts were 0.25 to 0.6 V in size (Sivasubramani et al., VLSI Symposium 2007).", "limits": "There is no silicon channel, gate metal or fixed charge, and the layer was put at the interface by hand. The potentials have no explicit long-range electrostatics. PET-MAD's energies favour large dipoles more than r²SCAN's do, so it probably exaggerates differences between layers. The slab's free faces can set its gap. The melt's height is fixed by an assumed volume for each oxide, which the added thickness mostly repeats.", "note": "This is one small glass. Its step scatters from glass to glass by 0.6 to 1.2 V, depending on the layer, so only the mean of many is a prediction. A state's shares are as the DFT code divides it among the atoms, and another division would give other shares.", "zero_of_the_shifts": "The blank only adds HfO₂ to HfO₂, which should shift nothing, yet its vacuum step lies 0.26 ± 0.05 V from that of the stack with no layer, for an unknown cause. So the zero of these shifts is unsure by about that much, and those from the blank were mostly more negative than the measured ones.", "threshold_shift_of_all_cells_V": {"mean": -1.219, "standard_error": 0.075, "cells": 128, "mean_from_the_stack_with_no_layer": -0.954}, "r2SCAN": {"vacuum_step_hafnia_less_silica_eV": -1.042, "slab_gap_eV": 4.364, "highest_filled_state_shares": {"O": 0.94, "Si": 0.04, "Hf": 0.0, "Sr": 0.02, "Li": 0.0}, "lowest_empty_state_shares": {"O": 0.4, "Si": 0.0, "Hf": 0.6, "Sr": 0.0, "Li": 0.0}, "threshold_shift_V": -0.323, "largest_force_left_eV_per_angstrom": 0.053, "dopants": {"Li": {"effective_coordination_number": 3.06, "oxygen_bond_angstrom": 1.907, "share_of_its_oxygens_on_Si": 0.43, "share_of_its_oxygens_on_Hf": 0.57}, "Sr": {"effective_coordination_number": 4.78, "oxygen_bond_angstrom": 2.537, "share_of_its_oxygens_on_Si": 0.69, "share_of_its_oxygens_on_Hf": 0.46}}, "Si_O_Si_bridges": 41, "oxygens_on_one_Si": 14, "O_O_bonds": 0}, "structure_from_the_learned_potentials": {"cell_angstrom": [10.5, 10.5, 29.0], "elements": "O O O O O Si Si O Si Si Si Si O O O O O O Si O O O Si O Si Si O Si Si O O O O O O Si O O O O Si O O O O Si Si Si O O O Si Si Si O O O O O O O Si O O O Si O O Si Si O O Hf O O O Hf Hf O O O O Hf O O Hf O O Hf O Hf O O O Hf O O O O O Hf Hf O O O O O O O Hf O O O O O O O Hf Hf Hf Hf O O O O O Hf O O Hf Hf O O Hf Hf O O Hf Hf O Hf Hf O O Sr O O Li O O O Sr Sr Li O Sr Sr Sr O", "tags": "000111011101001011000011101100111010001100010100101011000010011110001111122112112121112111222211122221122222211211121122211122222212112112111221111111111111111", "positions_angstrom": [[0.65, 7.372, 8.776], [7.923, 1.244, 9.005], [8.606, 9.774, 5.992], [0.162, 3.893, 12.182], [2.794, 9.921, 10.949], [7.302, 7.277, 10.065], [7.054, 9.508, 6.435], [6.44, 8.602, 10.29], [8.308, 2.811, 9.404], [4.941, 6.309, 11.755], [3.577, 5.791, 7.367], [3.505, 9.033, 12.119], [9.646, 9.429, 8.3], [1.666, 3.479, 5.44], [8.904, 7.675, 10.335], [0.365, 2.667, 7.538], [10.092, 1.881, 16.352], [1.628, 5.873, 11.236], [6.63, 6.561, 7.17], [2.725, 1.775, 7.062], [2.504, 6.864, 6.768], [7.392, 6.573, 8.615], [0.588, 2.895, 10.947], [0.947, 1.348, 11.435], [9.46, 6.374, 14.641], [6.426, 0.661, 8.742], [5.787, 0.52, 10.226], [4.967, 2.437, 15.475], [10.016, 9.482, 6.732], [9.395, 3.806, 5.667], [9.887, 2.787, 9.906], [6.502, 6.269, 11.094], [4.998, 9.707, 12.334], [0.58, 0.2, 6.549], [7.505, 9.889, 12.309], [1.262, 1.297, 7.551], [8.175, 3.65, 7.98], [7.003, 2.709, 5.741], [7.449, 3.387, 10.594], [4.125, 5.028, 11.112], [0.353, 3.848, 6.392], [1.536, 0.612, 8.98], [5.041, 6.431, 7.459], [8.875, 4.858, 14.734], [3.737, 4.37, 6.621], [5.384, 10.334, 16.484], [5.783, 1.675, 6.05], [3.136, 2.977, 6.056], [10.424, 6.393, 13.237], [4.432, 2.27, 5.323], [2.691, 9.008, 13.47], [7.929, 3.869, 6.394], [2.674, 4.984, 10.331], [1.426, 0.103, 10.493], [6.676, 9.743, 8.008], [6.801, 7.912, 6.265], [5.627, 1.62, 7.685], [6.175, 0.134, 5.608], [4.717, 0.762, 15.3], [0.434, 5.36, 7.008], [0.163, 8.031, 6.315], [10.106, 8.41, 9.469], [0.308, 9.376, 10.6], [5.274, 6.098, 13.308], [3.984, 7.586, 11.466], [0.928, 6.899, 7.221], [2.892, 5.455, 8.798], [7.207, 5.324, 6.283], [6.272, 9.885, 11.301], [0.992, 5.284, 12.635], [1.989, 3.497, 10.324], [2.058, 4.863, 13.736], [10.246, 2.37, 18.338], [1.586, 0.057, 21.664], [10.33, 8.162, 23.674], [6.798, 6.386, 20.091], [8.931, 0.167, 16.203], [3.333, 1.474, 22.147], [8.287, 7.434, 14.349], [6.401, 2.594, 16.314], [6.835, 0.104, 23.619], [1.447, 3.576, 17.97], [10.331, 6.722, 22.15], [1.669, 8.799, 17.735], [5.057, 3.475, 18.288], [8.551, 5.138, 19.548], [5.082, 7.837, 21.86], [3.537, 9.11, 19.481], [1.657, 10.164, 19.447], [6.876, 3.943, 19.818], [5.083, 9.31, 23.249], [8.594, 5.308, 21.665], [3.333, 0.104, 23.62], [8.58, 7.834, 21.863], [3.211, 2.532, 18.326], [3.43, 1.163, 19.945], [5.195, 3.319, 14.162], [6.829, 8.163, 23.677], [5.082, 2.588, 21.857], [6.834, 5.353, 23.619], [5.083, 4.059, 23.248], [1.495, 5.033, 19.555], [6.887, 9.18, 19.381], [10.336, 5.353, 23.624], [3.333, 5.355, 23.622], [3.334, 8.164, 23.675], [8.594, 0.057, 21.665], [1.585, 5.307, 21.665], [10.335, 0.102, 23.622], [10.381, 7.511, 17.955], [1.66, 1.04, 18.017], [8.583, 2.585, 21.862], [3.347, 6.508, 19.98], [10.439, 9.019, 19.682], [10.347, 1.085, 19.949], [1.582, 7.835, 21.864], [10.367, 6.444, 19.871], [3.369, 7.545, 18.186], [3.331, 6.724, 22.149], [6.83, 6.724, 22.15], [1.583, 9.309, 23.25], [10.262, 3.904, 19.779], [6.704, 1.225, 20.057], [4.496, 8.983, 16.681], [5.088, 0.061, 21.664], [10.335, 2.912, 23.672], [8.583, 9.308, 23.249], [6.831, 2.914, 23.673], [1.586, 2.585, 21.86], [1.585, 4.059, 23.249], [8.724, 10.082, 19.537], [3.335, 2.913, 23.674], [5.047, 6.362, 17.929], [5.101, 5.096, 19.578], [6.832, 1.475, 22.149], [8.506, 3.654, 17.95], [9.247, 9.217, 17.534], [8.586, 4.059, 23.249], [5.226, 10.252, 19.68], [8.45, 1.06, 18.158], [6.831, 2.465, 18.405], [10.334, 1.472, 22.148], [5.084, 5.31, 21.663], [3.216, 3.973, 19.786], [6.162, 8.438, 14.159], [10.386, 6.696, 15.951], [6.916, 10.059, 15.989], [3.937, 4.653, 13.722], [1.721, 6.288, 17.945], [8.526, 6.459, 17.998], [3.552, 2.777, 16.267], [0.856, 4.081, 15.658], [7.082, 5.04, 16.33], [6.902, 7.466, 18.615], [10.145, 10.001, 14.884], [9.661, 8.949, 12.83], [7.15, 4.148, 12.709], [2.043, 10.124, 15.547], [5.278, 0.738, 17.872]]}, "structure_after_r2SCAN": {"cell_angstrom": [10.5, 10.5, 29.0], "elements": "O O O O O Si Si O Si Si Si Si O O O O O O Si O O O Si O Si Si O Si Si O O O O O O Si O O O O Si O O O O Si Si Si O O O Si Si Si O O O O O O O Si O O O Si O O Si Si O O Hf O O O Hf Hf O O O O Hf O O Hf O O Hf O Hf O O O Hf O O O O O Hf Hf O O O O O O O Hf O O O O O O O Hf Hf Hf Hf O O O O O Hf O O Hf Hf O O Hf Hf O O Hf Hf O Hf Hf O O Sr O O Li O O O Sr Sr Li O Sr Sr Sr O", "tags": "000111011101001011000011101100111010001100010100101011000010011110001111122112112121112111222211122221122222211211121122211122222212112112111221111111111111111", "positions_angstrom": [[0.65, 7.372, 8.776], [7.923, 1.244, 9.005], [8.606, 9.774, 5.992], [0.23, 3.785, 12.173], [2.821, 9.819, 10.874], [7.31, 7.253, 10.07], [7.054, 9.508, 6.435], [6.456, 8.579, 10.282], [8.323, 2.801, 9.39], [4.964, 6.18, 11.716], [3.577, 5.791, 7.367], [3.522, 8.919, 12.047], [9.646, 9.429, 8.3], [1.666, 3.479, 5.44], [8.914, 7.653, 10.327], [0.365, 2.667, 7.538], [10.135, 1.623, 16.214], [1.672, 5.784, 11.219], [6.63, 6.561, 7.17], [2.725, 1.775, 7.062], [2.504, 6.864, 6.768], [7.392, 6.573, 8.615], [0.621, 2.82, 10.913], [0.994, 1.289, 11.425], [9.449, 6.203, 14.545], [6.426, 0.661, 8.742], [5.783, 0.498, 10.221], [5.015, 2.167, 15.333], [10.016, 9.482, 6.732], [9.395, 3.806, 5.667], [9.895, 2.732, 9.9], [6.533, 6.231, 11.093], [4.992, 9.621, 12.292], [0.58, 0.2, 6.549], [7.509, 9.892, 12.295], [1.262, 1.297, 7.551], [8.175, 3.65, 7.98], [7.003, 2.709, 5.741], [7.457, 3.389, 10.559], [4.164, 4.91, 11.044], [0.353, 3.848, 6.392], [1.536, 0.612, 8.98], [5.041, 6.431, 7.459], [8.867, 4.684, 14.626], [3.737, 4.37, 6.621], [5.438, 10.073, 16.338], [5.783, 1.675, 6.05], [3.136, 2.977, 6.056], [10.423, 6.265, 13.158], [4.432, 2.27, 5.323], [2.688, 8.848, 13.379], [7.929, 3.869, 6.394], [2.699, 4.902, 10.298], [1.457, 0.048, 10.475], [6.676, 9.743, 8.008], [6.801, 7.912, 6.265], [5.627, 1.62, 7.685], [6.175, 0.134, 5.608], [4.806, 0.495, 15.131], [0.434, 5.36, 7.008], [0.163, 8.031, 6.315], [10.103, 8.403, 9.46], [0.318, 9.347, 10.589], [5.271, 5.917, 13.267], [4.032, 7.473, 11.417], [0.928, 6.899, 7.221], [2.892, 5.455, 8.798], [7.207, 5.324, 6.283], [6.274, 9.86, 11.292], [1.037, 5.186, 12.608], [2.003, 3.424, 10.252], [2.09, 4.774, 13.724], [10.303, 2.074, 18.21], [1.646, -0.29, 21.515], [10.391, 7.816, 23.525], [6.85, 6.063, 19.937], [8.976, -0.093, 16.078], [3.394, 1.127, 21.999], [8.266, 7.253, 14.25], [6.451, 2.334, 16.161], [6.895, -0.243, 23.47], [1.493, 3.282, 17.815], [10.392, 6.376, 22.002], [1.728, 8.506, 17.617], [5.109, 3.178, 18.154], [8.606, 4.83, 19.404], [5.142, 7.49, 21.712], [3.611, 8.791, 19.322], [1.715, 9.852, 19.307], [6.935, 3.625, 19.674], [5.143, 8.963, 23.1], [8.654, 4.962, 21.516], [3.393, -0.242, 23.471], [8.64, 7.488, 21.714], [3.26, 2.224, 18.183], [3.481, 0.838, 19.797], [5.19, 3.094, 14.043], [6.889, 7.816, 23.528], [5.143, 2.241, 21.708], [6.894, 5.006, 23.471], [5.143, 3.713, 23.099], [1.548, 4.719, 19.403], [6.943, 8.875, 19.213], [10.396, 5.007, 23.475], [3.393, 5.008, 23.473], [3.394, 7.818, 23.526], [8.654, -0.29, 21.516], [1.645, 4.96, 21.516], [10.395, -0.244, 23.473], [10.432, 7.228, 17.844], [1.712, 0.734, 17.873], [8.644, 2.239, 21.713], [3.401, 6.184, 19.822], [10.485, 8.701, 19.56], [10.411, 0.759, 19.803], [1.642, 7.488, 21.715], [10.425, 6.12, 19.737], [3.416, 7.226, 18.043], [3.392, 6.378, 22.0], [6.891, 6.377, 22.002], [1.644, 8.963, 23.101], [10.319, 3.582, 19.647], [6.76, 0.907, 19.904], [4.564, 8.709, 16.492], [5.148, -0.286, 21.515], [10.395, 2.566, 23.523], [8.644, 8.962, 23.101], [6.892, 2.567, 23.524], [1.646, 2.239, 21.711], [1.646, 3.712, 23.1], [8.778, 9.78, 19.393], [3.396, 2.566, 23.525], [5.103, 6.061, 17.772], [5.152, 4.782, 19.436], [6.892, 1.129, 22.0], [8.564, 3.375, 17.802], [9.334, 8.962, 17.397], [8.647, 3.712, 23.1], [5.287, 9.939, 19.53], [8.508, 0.78, 18.026], [6.889, 2.17, 18.261], [10.395, 1.125, 21.999], [5.144, 4.963, 21.514], [3.262, 3.652, 19.64], [6.124, 8.228, 14.072], [10.394, 6.498, 15.837], [6.976, 9.798, 15.874], [3.946, 4.475, 13.693], [1.762, 5.989, 17.795], [8.577, 6.183, 17.874], [3.604, 2.458, 16.139], [0.795, 3.839, 15.536], [7.078, 4.809, 16.248], [6.95, 7.161, 18.48], [10.202, 9.77, 14.763], [9.626, 8.786, 12.746], [7.124, 3.974, 12.705], [2.064, 9.887, 15.476], [5.311, 0.454, 17.728]]}, "run_times": ["melt and quench of 2 cells with the learned potential PET-MAD, 64 runs (159 atoms): 2,457 to 6,247 s each on 4 vCPUs (AMD EPYC, Intel Xeon).", "r²SCAN relaxation, 128 runs (159 atoms): 148 to 805 s each on 16 vCPUs (AMD EPYC, Intel Xeon).", "HSE06 single point, 4 runs (159 atoms): 485 to 818 s each on 16 vCPUs (AMD EPYC, Intel Xeon)."]}